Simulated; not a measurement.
{"formula": "Ba2AlOsO6", "space_group": "Fm-3m", "property": "effective masses", "method": {"name": "r²SCAN without spin–orbit coupling or phonons, as the bare bands' conductivity masses, averaged over each edge's carriers at 300 K", "program": "The DFT code and BoltzTraP2 26.3.1", "known_error": "We have no test on magnets, whose masses depend strongly on the functional."}, "notes": ["The distance to the next band is the least at one k-point, among the states within 0.1 eV of the edge.", "The masses are averaged over magnetic domains.", "Spin–orbit coupling on its heavy atoms can change the masses markedly.", "The moments are held in their order, which a real crystal may have lost at 300 K. Another order, even of nearly the same energy, can halve or double a heavy mass.", "The remaining notes are on the crystal's structure and ground state.", "The magnetic orders were compared without spin–orbit coupling, which is strong on Os, and can change which is lowest.", "r²SCAN can choose the wrong magnetic order, or give one to a crystal that really has none."], "caution": "Some of these results are doubtful; see the notes after them.", "values": {"electron_mass_mₑ": 1.1, "electron_density_of_states_mass_mₑ": 1.8, "effective_density_of_conduction_states_at_300_K_per_cm3": 6.1e+19, "distance_to_the_next_conduction_band_of_its_spin_eV": 0.51, "hole_mass_mₑ": 2.0, "hole_density_of_states_mass_mₑ": 3.1, "effective_density_of_valence_states_at_300_K_per_cm3": 1.3e+20, "distance_to_the_next_valence_band_of_its_spin_eV": 0.39}, "structure": {"cell": {"a": 7.909}, "sites": [["Ba", "8c", 0.25, 0.25, 0.25], ["Al", "4a", 0, 0, 0], ["Os", "4b", 0.5, 0.5, 0.5], ["O", "24e", 0.2481, 0, 0]], "relaxed_in": "r²SCAN", "starting_structure": "a calculated one from the Open Quantum Materials Database"}, "ground_state": {"method": "r²SCAN", "program": "dft", "energy_above_hull_meV_per_atom": 21, "magnetic_order": "antiferromagnetic"}, "notes_on_the_results": {"notes": ["The gap of these bands, 0.68 eV, is well under HSE06's, 1.88, so their edges may be other states than the real ones, or have other shapes.", "The magnetic cell is twice as large as the crystal's primitive cell. That folds the bands, so the next band can be the same one, brought from another wavevector.", "The remaining notes are on the crystal's structure and ground state.", "Without a U, the gap in r²SCAN of a compound with moments on an open d shell can be several times too narrow."]}, "run_times": {"this_property": ["r²SCAN single point with band energies, 5 runs (20 atoms, 150 k-points, spin-polarised): from 7 s (bands at 32 k-points) to 41 s (bands at 320 k-points) on 16 vCPUs, summing to 2.0 min.", "BoltzTraP2, band interpolation and Boltzmann transport (20 atoms, 8 bands, 392 irreducible k-points): 6 s on 4 vCPUs (Intel Xeon).", "Together these used 33 vCPU-minutes."]}}